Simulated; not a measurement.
{"formula": "Hg2SeS", "space_group": "P3m1", "property": "electron–phonon coupling and superconductivity", "method": {"name": "An attempt at harmonic phonons and their coupling to the electrons by linear response in r²SCAN, without spin–orbit coupling, and then at the isotropic Eliashberg equations, with an assumed μ* of 0.13, the conventional value (arXiv:cond-mat/9604124), which we take at the phonons' root mean square energy", "program": "dft", "known_error": "In our tests, several metals that have been made had an imaginary phonon in PBEsol, and of the 48 that didn't, three had one in r²SCAN."}, "notes": ["Spin–orbit coupling is left out, which may matter with Hg.", "The second relaxation and the linear response have no dispersion forces."], "caution": "Some of these results are doubtful; see the notes after them.", "structure": {"cell": {"a": 4.251, "c": 6.971}, "sites": [["Hg", "1a", 0, 0, 0], ["Hg", "1b", "1/3", "2/3", 0.4777], ["Se", "1a", 0, 0, 0.6174], ["S", "1b", "1/3", "2/3", 0.1117]], "relaxed_in": "r²SCAN+rVV10", "starting_structure": "a calculated one from the Alexandria database"}, "values": {"electron_phonon_coupling_lambda": null, "superconducting_temperature_K": null}, "ground_state": {"method": "r²SCAN+rVV10", "program": "dft", "energy_above_hull_meV_per_atom": 43, "magnetic_order": "none"}, "notes_on_the_results": {"notes": ["No value is given. It is a semimetal or a poor metal, with a plasma energy of 0.1 eV in r²SCAN, whose few carriers depend too much on the functional and the mesh. There were 3 runs, in which the phonons' mesh, the k-points and the Fermi surface's mesh stood for supercells of the following widths. At 13, 39 and 103 Å, some phonons came out imaginary between the calculated wavevectors. At 16, 33 and 98 Å, the same happened. At 21, 42 and 126 Å, the plasma energy was too low, and λ was 0.004.", "The run's numbers follow all the same. They may be far off.", "The DFT code relaxed the crystal again in r²SCAN, where its volume is 1.9% larger. Linear response gave its harmonic phonons and their coupling to the electrons, on a mesh that stands for a supercell 21 Å wide. The electrons' smearing of 0.4 eV, with which the phonons were calculated, can hide a weak charge-density wave. For the sums over the Fermi surface, the phonons and their coupling were interpolated onto a much denser mesh.", "Coupling: λ = 0.00, with 0.00 states per eV per atom at r²SCAN's Fermi level. The phonons that couple have a logarithmic mean of 3.9 meV and a root mean square of 13.5 meV, so λ⟨ω²⟩ = 1 meV². That product goes inversely as the mass of the atoms that move, so it weighs light atoms most, and compares the strength of scattering only between crystals of like masses. The highest phonon is 32.4 meV.", "Phonons under 10.6 meV give half of λ. By wavevector, under 1% of the zone gives half. The three lowest of the 12 branches give 45%. By the atoms that move, Hg gives 0.00, Se gives 0.00 and S gives 0.00.", "Transition: the isotropic Eliashberg equations give none down to 0.1 K with an assumed repulsion of μ* = 0.13, or even 0.10.", "The coupling makes the electrons 1 + λ = 1.00 times as heavy, and with that their heat capacity over the temperature is γ = 0.04 mJ/(mol K²) per formula unit. The bands alone give a plasma energy of E = 0.1 eV and a Fermi speed of v = 0.20 × 10⁶ m/s, in the mean over directions. With no isotropic transition, no gap, penetration depth or coherence length is given.", "With an eighth of the points on the mesh for the Fermi surface, λ comes out 263% higher. That is usually mostly the coarser mesh's own error, and no error bar. The density of states on the mesh for the Fermi surface is 144% above the converged one, so λ is probably about as much too high. The figure that is given for the states at the Fermi level is the converged one, and not the mesh's. These numbers are from the run at 21, 42 and 126 Å. At q = (0.5, 0, 0.5) in the reciprocal axes of the cell that is given, where a distortion would double the primitive cell, the phonons are merely interpolated, so an instability there could be missed.", "The remaining notes are on the crystal's structure and ground state.", "Another structure of this formula, one from the Materials Project in space group P-4m2, lies 5 meV per atom below the crystal.", "The ground state's bands, in r²SCAN+rVV10, touch or overlap only slightly, and that functional can close a real gap."]}, "run_times": {"this_property": ["r²SCAN single point (4 atoms, 108 k-points): 5 s on 4 vCPUs (Intel Xeon).", "r²SCAN relaxation (4 atoms, 450 k-points, 5 steps): 16 s on 4 vCPUs (Intel Xeon).", "r²SCAN relaxation (4 atoms, 2,304 k-points, 2 steps): 7 s on 16 vCPUs (AMD EPYC).", "r²SCAN DFPT electron–phonon coupling with its ground state, Boltzmann resistivity and Eliashberg equations, stopped early after an imaginary phonon, 2 runs (4 atoms): 12 min (486 k-points, 18-point q-mesh) and 24 min (288 k-points, 36-point q-mesh) on 60 vCPUs (Intel Xeon).", "r²SCAN DFPT electron–phonon coupling with its ground state, Boltzmann resistivity and Eliashberg equations (4 atoms, 600 k-points, 75-point q-mesh, 16,200-point fine k- and q-mesh): 86 min on 60 vCPUs (Intel Xeon).", "Together these used 122 vCPU-hours."]}}